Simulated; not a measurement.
{"property": "local vibrational modes of a defect", "host": "germanium", "formula": "Ge", "defect": "Si on a site of Ge paired with Si on a site of Ge", "symbol": "Si_Ge–Si_Ge", "charge": "0", "space_group_of_the_host": "Fd-3m", "series": ["Local modes of Si on a site of Ge paired with another defect, in germanium", "Local modes of Si_Ge–Si_Ge in germanium, by charge", "Local modes of Si_Ge–Si_Ge(0) across hosts"], "method": "Every value is calculated by DFT, and not measured, in the plane-wave PAW program VASP 6.6.1, and is in the meta-GGA r²SCAN unless it's under another method's name. The cell has 64 sites, on the measured lattice (at 298 K, doi:10.1107/S0021889875010965), with a shifted 2×2×2 k-mesh, a cutoff of 500 eV and the PAW files Ge_d and Si. Each run began with a rough one in PBEsol. The form and spin that it starts from were the lowest at this charge in HSE06, in a search of many sites, shapes and spins in our DFT code, on an earlier build, in which this charge is stable for some Fermi levels. That leaves out states whose carrier spreads into the host's bands. Such a search misses a lower form in about 4% of cases. r²SCAN relaxed that start, and moved each light atom (Si#2 and Si#1) by ±0.02 Å along three axes. The other force constants began as the perfect supercell's in r²SCAN, with guessed springs for new bonds. Those that a local mode needs were then calculated, by further moves along it, until at least 95% of it lay along calculated moves. That analysis is by our own code. To compare methods, r²SCAN, the screened hybrid HSE06 and the GGAs PBEsol and RPBE were each set to relax the defect in a cell of 64 sites with one k-point, and to move it there along the highest of those modes, up to three (only the highest of a degenerate set), allowing for a small change in their shape. All keep that one lattice. Each method's own would change its values. There is no dispersion term, spin–orbit coupling, temperature or zero-point expansion of the lattice.", "lab_check": "For modes of heavier atoms, r²SCAN passed a check against 45 measured lines in semiconductors, with none in an oxide. It found no mode for one. Its harmonic values of the rest were 2.0% off on average and 9% at worst, and its changes between defects in one host were 8% off, with the right sign in 269 of the 270 that were over 3%. HSE06 was about 2% off, and PBEsol and RPBE 3 to 4% too low. Over both H and heavier atoms, 45 isotope shifts were 4.6% off. Most of the measured lines were read in abstracts, reviews and tables, and no mode in a gap of the host's bands was among them.", "known_error": "No larger cell was tried in this host. In silicon, a cell of this size with this k-mesh mostly gave wavenumbers up to 3% lower than one of 216 sites, and another structure for H beside Pt or Ag. Harder PAW files at 950 eV changed 115 defects' modes by 0.5% on average and 7% at most. Moving every atom changed three defects' by at most 0.2%. A mode near a band's edge can count as local in one cell and not in another, and one can be missed if it's weakly localised, above all in a gap, or if it lies mostly on a displaced neighbour. Under 1,000 cm⁻¹ HSE06's values, which come from its forces, are now and then rough. ", "definitions": "A local mode here lies outside the perfect crystal's phonon bands (over 1% above their top, or in a gap and 2.5% clear of them), and has at least 30% of its kinetic energy on the light atoms and their neighbours. The defect's other atoms may have modes of their own, which are given apart, and only where they were calculated and lie over 2% above the bands. The point group is that of the atoms within about 3 Å of the defect, to 0.05 Å. Modes that it makes degenerate are given as one, at their mean, since the cell's shape and its k-points can split them, and can lower the point group too. Wavenumbers are harmonic unless they're called anharmonic, and are for each element's commonest isotope. Whether a mode shows in infrared absorption or Raman scattering isn't calculated. A light atom's force constants and own wavenumbers are with every other atom held, along its three principal axes, and aren't lines of a spectrum. Its quartiles are those of the wavenumbers among which its kinetic energy along that axis is shared once all atoms move. Inside the host's bands these are rough, since they rest mostly on the perfect crystal's force constants, and are no sharp lines. A small v is a vacancy.", "structure_in_r²SCAN": {"shape": "One Si lies on a 4-fold site of Ge, with 1 Si at 2.37 Å and 3 Ge at 2.41 Å. One Si lies on a 4-fold site of Ge, with 1 Si at 2.37 Å and 3 Ge at 2.41 Å. Those two atoms are 2.37 Å apart.", "point_group": "D3d", "atoms_Å": {"Si#1": "0.000 0.000 0.000", "Si#2": "-1.368 1.370 -1.370", "Ge#3": "0.000 2.776 -2.776", "Ge#4": "-1.369 -1.406 1.406", "Ge#5": "-2.775 2.776 -0.001", "Ge#6": "-2.775 0.001 -2.776", "Ge#7": "1.407 1.369 1.406", "Ge#8": "1.407 -1.406 -1.369"}, "largest_force_left_eV/Å": 0.004}, "electrons_in_r²SCAN": {"net_spin_μB": 0, "least_gap_within_one_spin_at_the_k_point_eV": 0.95, "energies_of_other_net_spins_above_it_unrelaxed_with_64_sites_and_one_k_point_eV": {"2 μB": 0.85}}, "top_of_the_host's_phonon_bands_in_r²SCAN": "297 cm⁻¹, from the force constants of a perfect cell of 216 sites.", "local_modes": [{"r²SCAN_wavenumber_cm⁻¹": 447, "degeneracy": 1, "lies": "51% above the host's phonon bands", "motion": "It's shared by Si#1 and Si#2.", "shares_of_its_kinetic_energy": {"Si#2": 0.49, "Si#1": 0.48}, "moves_for_a_longest_of_1": {"Si#1": "0.58 -0.58 0.58", "Si#2": "-0.58 0.58 -0.58", "Ge#3": "-0.01 -0.04 0.04", "Ge#4": "0.01 0.04 -0.04", "Ge#5": "0.04 -0.04 -0.01", "Ge#6": "0.04 0.01 0.04", "Ge#7": "-0.04 -0.01 -0.04", "Ge#8": "-0.04 0.04 0.01"}, "changes_of_bonds_with_those_moves": {"Si#1–Si#2": 2.0, "Si#2–Ge#3": -0.4, "Si#2–Ge#6": -0.4, "Si#2–Ge#5": -0.4, "Si#1–Ge#4": -0.4, "Si#1–Ge#7": -0.4, "Si#1–Ge#8": -0.4}, "direction_of_Si#2's_move": "0° from a ⟨111⟩ direction", "isotopes_in_r²SCAN": [{"change": "³⁰Si in place of ²⁸Si at Si#2 and Si#1", "wavenumber_cm⁻¹": 432, "shift_cm⁻¹": -14.7}], "by_method_with_64_sites_and_one_k_point_cm⁻¹": {"r²SCAN": 455, "HSE06": 461, "PBEsol": 446, "RPBE": 456}, "methods'_range_as_%_of_their_mean": 3.4}, {"r²SCAN_wavenumber_cm⁻¹": 390, "degeneracy": 2, "split_in_this_cell_into_cm⁻¹": [391, 390], "lies": "32% above the host's phonon bands", "motion": "It's shared by Si#1 and Si#2.", "shares_of_its_kinetic_energy": {"Si#1": 0.41, "Si#2": 0.41, "Ge#4": 0.03, "Ge#3": 0.03, "Ge#5": 0.03, "Ge#6": 0.03, "Ge#7": 0.03, "Ge#8": 0.03}, "isotopes_in_r²SCAN": [{"change": "³⁰Si in place of ²⁸Si at Si#2 and Si#1", "wavenumber_cm⁻¹": 380, "shift_cm⁻¹": -10.8}], "by_method_with_64_sites_and_one_k_point_cm⁻¹": {"r²SCAN": 382, "HSE06": 388, "PBEsol": 369, "RPBE": 381}, "methods'_range_as_%_of_their_mean": 5.0}, {"r²SCAN_wavenumber_cm⁻¹": 366, "degeneracy": 2, "split_in_this_cell_into_cm⁻¹": [366, 366], "lies": "23% above the host's phonon bands", "motion": "It's shared by Si#1 and Si#2.", "shares_of_its_kinetic_energy": {"Si#2": 0.38, "Si#1": 0.38, "Ge#8": 0.04, "Ge#3": 0.04, "Ge#4": 0.04, "Ge#5": 0.04, "Ge#6": 0.04, "Ge#7": 0.04}, "isotopes_in_r²SCAN": [{"change": "³⁰Si in place of ²⁸Si at Si#2 and Si#1", "wavenumber_cm⁻¹": 357, "shift_cm⁻¹": -9.4}], "by_method_with_64_sites_and_one_k_point_cm⁻¹": {"r²SCAN": 360, "HSE06": 364, "PBEsol": 348, "RPBE": 358}, "methods'_range_as_%_of_their_mean": 4.5}], "light_atoms_in_r²SCAN": [{"atom": "Si#2", "neighbours_Å": {"Si#1": 2.372, "Ge#3": 2.414, "Ge#6": 2.415, "Ge#5": 2.415}, "principal_axes": [{"axis": "-0.59 0.57 -0.57", "force_constant_eV/Å²": 12.8, "own_wavenumber_cm⁻¹": 353, "quartiles_cm⁻¹": [260, 300, 450]}, {"axis": "0.81 0.40 -0.43", "force_constant_eV/Å²": 12.2, "own_wavenumber_cm⁻¹": 345, "quartiles_cm⁻¹": [370, 370, 390]}, {"axis": "0.02 0.72 0.70", "force_constant_eV/Å²": 12.2, "own_wavenumber_cm⁻¹": 344, "quartiles_cm⁻¹": [370, 370, 390]}]}, {"atom": "Si#1", "neighbours_Å": {"Si#2": 2.372, "Ge#4": 2.414, "Ge#7": 2.415, "Ge#8": 2.415}, "principal_axes": [{"axis": "-0.57 0.58 -0.58", "force_constant_eV/Å²": 12.8, "own_wavenumber_cm⁻¹": 353, "quartiles_cm⁻¹": [260, 300, 450]}, {"axis": "0.81 0.51 -0.28", "force_constant_eV/Å²": 12.2, "own_wavenumber_cm⁻¹": 345, "quartiles_cm⁻¹": [370, 370, 390]}, {"axis": "-0.13 0.63 0.76", "force_constant_eV/Å²": 12.2, "own_wavenumber_cm⁻¹": 344, "quartiles_cm⁻¹": [370, 370, 390]}]}], "bonds_by_method_with_64_sites_and_one_k_point_Å": {"Si#1–Si#2": {"r²SCAN": 2.372, "HSE06": 2.372, "PBEsol": 2.372, "RPBE": 2.36}}, "host_crystal": {"primitive_cell_Å": ["0.0000 2.8289 -2.8289", "-2.8285 -2.8288 0.0000", "0.0000 2.8289 2.8289"], "supercell_matrices": {"64 sites": [[2, 4, 2], [2, 0, 2], [2, 0, -2]]}}, "run_times": ["r²SCAN relaxation, force constants and local modes, in VASP, in the small cell, on a 2×2×2 k-mesh (64 atoms): 5,157 s on 32 vCPUs (AMD EPYC).", "r²SCAN relaxation and displacements, in VASP, in the small cell (64 atoms): 1,081 s on 16 vCPUs (Intel Xeon).", "HSE06 relaxation and displacements, in VASP, in the small cell (64 atoms): 3,307 s on 32 vCPUs (AMD EPYC).", "PBEsol relaxation and displacements, in VASP, in the small cell (64 atoms): 563 s on 16 vCPUs (Intel Xeon).", "RPBE relaxation and displacements, in VASP, in the small cell (64 atoms): 715 s on 16 vCPUs (Intel Xeon).", "r²SCAN single point at another spin, in VASP, in the small cell (64 atoms): 238 s on 32 vCPUs (AMD EPYC)."]}